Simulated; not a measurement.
{"formula": "CrMnPd6", "space_group": "P4/mmm", "property": "relaxed structure and formation energy", "method": {"name": "r²SCAN", "program": "dft", "known_error": "On magnetic metals in our tests, it missed measured formation enthalpies by 0.08 eV per atom and volumes by 2% on average. Its competing phases and elements may have used any of our builds. Put on one zero, their energies agreed within 0.13 meV per atom in nine of ten, but about one magnetic run in fifty ended in another state."}, "notes": ["A learned potential took the relaxation's first steps, and DFT finished it. No distortion of lower symmetry was looked for, except any that an order of spins or orbitals brings, so the crystal may be unstable against one.", "The hull is built from a list of measured and predicted phases of these elements, in the same method. Most of those were relaxed by a learned potential and then loosely by DFT, which in a few left the potential's cell as it was.", "In our tests the cohesive energies of 22 transition metals missed by 0.4 eV per atom on average, and a compound carries its elements' errors in proportion.", "The states at the Fermi level are averaged over about 0.1 eV.", "A label such as Pd1 counts that element's sites, in the structure's order.", "Our list of phases has no other structure of this formula, so none was compared.", "r²SCAN puts the magnetic metals Cr, Fe and Co too low in energy beside many of their compounds, so one that has been made can seem unstable, most of all where that element is among its competing phases. In our tests, the formation energies of CoSb, Co₂P, Zr₂Co, HfCo₂, FeGe, FeSi and Cr₃Si lay about 0.1 to 0.2 eV per atom above measured ones, but those of Pt's alloys with Cr or Fe (CrPt₃, FePt, FePt₃ and Fe₃Pt) lay about as far below.", "r²SCAN can give a metal moments that are too large, or that the real one lacks, and can choose the wrong order."], "values": {"formation_energy_eV_per_atom": -0.258, "energy_above_hull_meV_per_atom": 5, "cohesive_energy_eV_per_atom": 4.17, "band_gap_eV": 0.0, "states_at_fermi_level_per_eV_per_atom": 0.99, "unenhanced_sommerfeld_coefficient_mJ_per_K2_per_mol_of_atoms": 2.34, "density_g_per_cm3": 10.45, "volume_Å3_per_atom": 14.81, "magnetic_order": "antiferromagnetic", "kind_of_order_is_decided_in_this_method": true, "net_moment_μB_per_formula_unit": 0.0, "dimensions_of_bonding": 3, "is_polar": false, "nearest_neighbours_Å": {"Cr–Pd": 2.75, "Mn–Pd": 2.75, "Pd–Pd": 2.75}, "neighbours": {"Cr": "12 Pd at 2.75 Å [cuboctahedron]", "Mn": "12 Pd (4 at 2.75 and 8 at 2.76 Å) [cuboctahedron]", "Pd1": "8 Pd at 2.75 Å and 4 Cr at 2.75 Å [cuboctahedron]", "Pd2": "4 Mn at 2.75 Å and 8 Pd at 2.76 Å [cuboctahedron]", "Pd3": "2 Cr at 2.75 Å, 8 Pd (6 at 2.75 and 2 at 2.76 Å) and 2 Mn at 2.76 Å [cuboctahedron]"}, "shortest_distances_of_other_pairs_Å": {"Cr–Cr": 3.89, "Mn–Mn": 3.89, "Cr–Mn": 3.9}, "lowest_mixture_of_other_formulas": [{"formula": "CrPd3", "space_group": "Pm-3m", "share_of_atoms": 0.5, "formation_energy_eV_per_atom": -0.161, "structure_is_from": "the Materials Project"}, {"formula": "MnPd3", "space_group": "I4/mmm", "share_of_atoms": 0.5, "formation_energy_eV_per_atom": -0.364, "structure_is_from": "the Materials Project"}], "energy_above_that_mixture_meV_per_atom": 5}, "structure": {"cell": {"a": 3.895, "c": 7.81}, "sites": [["Cr", "1a", 0, 0, 0], ["Mn", "1b", 0, 0, 0.5], ["Pd", "1c", 0.5, 0.5, 0], ["Pd", "1d", 0.5, 0.5, 0.5], ["Pd", "4i", 0, 0.5, 0.2489]], "relaxed_in": "r²SCAN", "before_relaxation": {"source": "a calculated one from the Alexandria database", "space_group": "P4/mmm", "cell": {"a": 3.916, "c": 7.814}, "sites": [["Cr", "1a", 0, 0, 0], ["Mn", "1b", 0, 0, 0.5], ["Pd", "1c", 0.5, 0.5, 0], ["Pd", "1d", 0.5, 0.5, 0.5], ["Pd", "4i", 0, 0.5, 0.2473]]}}, "notes_on_the_results": {"notes": ["The formation energy is relative to antiferromagnetic bcc Cr, antiferromagnetic δ-Mn (lower in r²SCAN than its usual form) and fcc Pd (ferromagnetic in r²SCAN, unlike the real metal; the moments lower that metal by about 10 meV per Pd atom)."]}, "run_times": {"relaxation_and_ground_state": ["The learned potential PET-OMat, first guess at the structure, which DFT may not use (8 atoms): 9 s on 4 vCPUs (AMD EPYC).", "r²SCAN single point, 11 runs (spin-polarised): from 13 s (8 atoms, 72 k-points) to 52 s (16 atoms, 196 k-points, light settings) on 4 vCPUs (AMD EPYC), summing to 4.7 min.", "r²SCAN single point, 7 runs (spin-polarised): from 14 s (16 atoms, 192 k-points, light settings) to 46 s (32 atoms, 196 k-points) on 16 vCPUs (AMD EPYC), summing to 2.8 min.", "r²SCAN relaxation, 3 runs (spin-polarised): from 13 s (8 atoms, 300 k-points, 5 steps) to 70 s (32 atoms, 196 k-points, 4 steps) on 16 vCPUs (AMD EPYC), summing to 99 s.", "r²SCAN single point with band energies (32 atoms, 196 k-points, bands at 69 k-points, spin-polarised): 89 s on 16 vCPUs (AMD EPYC).", "Together these used 1.9 vCPU-hours."]}}